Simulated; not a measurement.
{"formula": "MgHf3Fe8", "space_group": "R3m", "property": "magnetocrystalline anisotropy and orbital moments", "method": {"name": "r²SCAN with spin–orbit coupling, in the projected form, by second variation, summed by tetrahedra, without the spins' canting", "program": "dft", "known_error": "On 20 ferromagnetic metals in our tests, given their measured structures and orders, it had the measured easy direction for 16 and the anisotropy constant within a factor of two for 10, but another order can reverse its sign. r²SCAN has no unique form for spins that can tilt. On 60 random magnets with small cells, in the DFT code but with smearing, older PAW data and coarser k-meshes, the spin–orbit part in its multicollinear form, which we trust less, differed from the projected form's by a median of 21%, and had the other sign for 6."}, "notes": ["The anisotropy field is 2K/M, the magnetic hardness is √(K/μ₀M²), and the bound on the energy product is for a coercivity as large as that field.", "With so heavy an element, second variation can be a third off a self-consistent result.", "The anisotropy is for 0 K, and includes the dipolar energy. We haven't tested the orbital moments against measurements.", "An element's sites are numbered as they come in the structure.", "The remaining notes are on the crystal's structure and ground state.", "r²SCAN puts the magnetic metals Cr, Fe and Co too low in energy beside many of their compounds, so one that has been made can seem unstable, most of all where that element is among its competing phases.", "r²SCAN can give a metal moments that are too large, or that the real one lacks, and can choose the wrong order."], "structure": {"cell": {"a": 4.947, "c": 24.242}, "sites": [["Mg", "3a", 0, 0, 0], ["Hf", "3a", 0, 0, 0.1234], ["Hf", "3a", 0, 0, 0.5008], ["Hf", "3a", 0, 0, 0.6273], ["Fe", "3a", 0, 0, 0.3134], ["Fe", "3a", 0, 0, 0.8135], ["Fe", "9b", 0.1658, 0.8342, 0.3969], ["Fe", "9b", 0.167, 0.833, 0.8964]], "relaxed_in": "r²SCAN", "starting_structure": "a calculated one from the Alexandria database"}, "values": {"anisotropy_constant_MJ_per_m3": 0.18, "anisotropy_energy_meV_per_magnetic_atom": 0.023, "easy_axis": "c", "direction_is_clear_of_the_k_point_error": true, "anisotropy_field_T": 0.44, "magnetic_hardness_parameter": 0.46, "bound_on_the_energy_product_kJ_per_m3": 200, "spin_magnetisation_T": 1.01, "orbital_moments_μB": {"spins along c": {"Hf1": -0.051, "Hf2": -0.041, "Hf3": -0.05, "Fe1": 0.067, "Fe2": 0.061, "Fe3": 0.048, "Fe4": 0.05}, "spins along a": {"Hf1": -0.045, "Hf2": -0.048, "Hf3": -0.057, "Fe1": 0.052, "Fe2": 0.043, "Fe3": 0.054, "Fe4": 0.053}}}, "ground_state": {"method": "r²SCAN", "program": "dft", "energy_above_hull_meV_per_atom": 43, "magnetic_order": "ferrimagnetic"}, "notes_on_the_results": {"notes": ["Spin–orbit coupling is added to the collinear state by second variation. In r²SCAN the spin moments within atomic spheres are Mg −0.17, Hf1 −0.58, Hf2 −0.61, Hf3 −0.66, Fe1 2.43, Fe2 2.45, Fe3 2.43, Fe4 2.44 μB. The magnetic atoms are taken to be those of Fe1, Fe2, Fe3 and Fe4.", "The easy axis is c. Spins at right angles to it, along a, cost 0.0234 meV per magnetic atom more, so K = 0.175 MJ/m³, to within about 0.027 from the k-points and how they are summed.", "In meV per magnetic atom, the energy along a less that along c is made of +0.0298 from spin–orbit coupling in second variation with smearing, −0.0066 from removing the smearing and +0.0002 from the dipolar fields between the atoms (without a sample's shape). Half the change in each element's spin–orbit energy is Mg −0.0009, Hf +0.0514, Fe −0.0207. That splits what two elements cause together equally between them, and would add up to the first part if second order were exact.", "Orbital moments are means over a site's atoms, projected on orthogonalised (Löwdin) atomic orbitals, in second variation, and positive where parallel to the atom's spin.", "The dipolar part is summed over the spin density of the run without spin–orbit coupling. It leaves out each atom's field on itself, taking an atom to be all the points that lie nearest to it.", "In its projected form, r²SCAN sees the spin density only along the direction that is being tested, so a tilt of the spins away from that direction has no exchange field. Symmetry lets the spins cant when they lie along some of these directions. The projected form leaves out the energy of that canting, which can exceed the whole anisotropy, and reverse its sign.", "The finest k-mesh has 6,912 points. The directions' energies are summed on it by tetrahedra, which have no smearing but converge more slowly with the k-mesh. The density, the spin and orbital moments and the elements' shares have a Gaussian smearing of 0.1 eV. The PAW data and the cutoff, of 561 eV, are the defaults of the DFT code."]}, "run_times": {"this_property": ["r²SCAN single point (12 atoms, 256 k-points, spin-polarised): 41 s on 8 vCPUs (Intel Xeon).", "NumPy and SciPy, dipolar sum over the spin density: 5 s on 8 vCPUs (Intel Xeon).", "r²SCAN single point with force-theorem magnetic anisotropy, continued from the converged state, 2 runs (12 atoms, 256 k-points, spin-polarised): 5.3 min (2,048-point k-mesh for the non-self-consistent bands) and 14 min (6,912-point k-mesh for the non-self-consistent bands) on 8 vCPUs (Intel Xeon).", "Together these used 2.7 vCPU-hours."]}}